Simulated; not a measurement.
{"series": "recombinative desorption, as the site's atoms change (reaction: CH₃* + H* → CH₄(g); crystal: Ge; face: (110); cover of the other sites: H; site: two top atoms that face each other across a trough)", "what_changes": "the site's atoms", "about": "These values are gathered from the members' own records, and the series may have further members that aren't given here. A pair of members is compared in the methods that have both. The methods disagree on it if two put it in opposite orders, each by more than any stated margin, and it's otherwise too close to tell if one is within that margin. Signs are counted likewise. A percentage is null where the mean size is within the margin. Agreement between methods doesn't show that they're right.", "quantities": [{"quantity": "the barrier from the lowest earlier minimum on the surface to the saddle, in eV", "methods_and_checks": ["Plane-wave PAW DFT on slabs in the DFT code, with no zero-point terms. A learned potential proposed the structures, r²SCAN+rVV10 converged them, and any other method is a single point on those. This sort of step missed our check against measurements. Against 6 measured barriers to the desorption of H₂ from Si, Ge and diamond, and of HCl and HBr from Ge, with zero-point terms added and the lowest of our mechanisms for each, r²SCAN+rVV10 was off by 0.33 eV on average (15% of their mean size), and too high in 4. On the same structures the error was 0.34 eV (15%) in HSE06-D3(BJ), 0.43 eV (19%) in rev-vdW-DF2, 0.49 eV (21%) in RPBE. Of 8 differences over 0.3 eV between those cases, r²SCAN+rVV10 had the right sign in 8, and was off by 0.63 eV (39%) on average. Most of the references rest on desorption peaks with an assumed prefactor, and are uncertain by about 15%. The largest misses, on diamond, are each for one mechanism. RPBE has no dispersion term, so can put a state that dispersion binds, as it does a large adsorbed molecule, far too high. The methods' agreement is therefore also counted without it. A value “on a cluster” is a hybrid's on the slab, corrected to the named method on a cluster that is cut from it, and so isn't independent of that hybrid's."], "members": [{"member": "at two top atoms that face each other across a trough (Ge–CH₃ and Ge–H)", "note": "Its own record lists a doubt.", "r²SCAN+rVV10": 2.13, "HSE06-D3(BJ)": 2.29, "rev-vdW-DF2": 1.88, "RPBE": 2.04, "ωB97M-V on a cluster": 2.81}, {"member": "at two top atoms that face each other across a trough (Ge–CH₃ and Sn–H)", "r²SCAN+rVV10": 2.12, "HSE06-D3(BJ)": 2.24, "rev-vdW-DF2": 1.84, "RPBE": 1.88, "ωB97M-V on a cluster": 2.55}], "agreement": {"margin": 0.03, "all methods but RPBE and ωB97M-V on a cluster": {"on_each_member's_sign": {"agree": 2, "disagree": 0}, "on_each_pair's_order": {"agree": 0, "disagree": 0, "too_close_to_tell": 1}}, "all methods": {"on_each_member's_sign": {"agree": 2, "disagree": 0}, "on_each_pair's_order": {"agree": 0, "disagree": 0, "too_close_to_tell": 1}}, "HSE06-D3(BJ) against r²SCAN+rVV10": {"on_each_member's_sign": {"agree": 2, "disagree": 0}, "on_each_pair's_order": {"agree": 0, "disagree": 0, "too_close_to_tell": 1}, "mean_difference": 0.14, "mean_absolute_difference_as_percent_of_the_mean_size": 6.6, "mean_absolute_difference_in_changes_between_members_as_percent_of_their_mean_size": null}, "rev-vdW-DF2 against r²SCAN+rVV10": {"on_each_member's_sign": {"agree": 2, "disagree": 0}, "on_each_pair's_order": {"agree": 0, "disagree": 0, "too_close_to_tell": 1}, "mean_difference": -0.265, "mean_absolute_difference_as_percent_of_the_mean_size": 12.5, "mean_absolute_difference_in_changes_between_members_as_percent_of_their_mean_size": null}, "RPBE against r²SCAN+rVV10": {"on_each_member's_sign": {"agree": 2, "disagree": 0}, "on_each_pair's_order": {"agree": 0, "disagree": 0, "too_close_to_tell": 1}, "mean_difference": -0.165, "mean_absolute_difference_as_percent_of_the_mean_size": 7.8, "mean_absolute_difference_in_changes_between_members_as_percent_of_their_mean_size": null}, "ωB97M-V on a cluster against r²SCAN+rVV10": {"on_each_member's_sign": {"agree": 2, "disagree": 0}, "on_each_pair's_order": {"agree": 0, "disagree": 0, "too_close_to_tell": 1}, "mean_difference": 0.555, "mean_absolute_difference_as_percent_of_the_mean_size": 26.1, "mean_absolute_difference_in_changes_between_members_as_percent_of_their_mean_size": null}}}, {"quantity": "the largest rise on the whole way from the reactants to the products, any desorption included, in eV", "methods_and_checks": ["Plane-wave PAW DFT on slabs in the DFT code, with no zero-point terms. A learned potential proposed the structures, r²SCAN+rVV10 converged them, and any other method is a single point on those. This sort of step missed our check against measurements. Against 6 measured barriers to the desorption of H₂ from Si, Ge and diamond, and of HCl and HBr from Ge, with zero-point terms added and the lowest of our mechanisms for each, r²SCAN+rVV10 was off by 0.33 eV on average (15% of their mean size), and too high in 4. On the same structures the error was 0.34 eV (15%) in HSE06-D3(BJ), 0.43 eV (19%) in rev-vdW-DF2, 0.49 eV (21%) in RPBE. Of 8 differences over 0.3 eV between those cases, r²SCAN+rVV10 had the right sign in 8, and was off by 0.63 eV (39%) on average. Most of the references rest on desorption peaks with an assumed prefactor, and are uncertain by about 15%. The largest misses, on diamond, are each for one mechanism. RPBE has no dispersion term, so can put a state that dispersion binds, as it does a large adsorbed molecule, far too high. The methods' agreement is therefore also counted without it. A value “on a cluster” is a hybrid's on the slab, corrected to the named method on a cluster that is cut from it, and so isn't independent of that hybrid's."], "members": [{"member": "at two top atoms that face each other across a trough (Ge–CH₃ and Ge–H)", "note": "Its own record lists a doubt.", "r²SCAN+rVV10": 2.13, "HSE06-D3(BJ)": 2.29, "rev-vdW-DF2": 1.88, "RPBE": 2.04, "ωB97M-V on a cluster": 2.81}, {"member": "at two top atoms that face each other across a trough (Ge–CH₃ and Sn–H)", "r²SCAN+rVV10": 2.12, "HSE06-D3(BJ)": 2.24, "rev-vdW-DF2": 1.84, "RPBE": 1.88, "ωB97M-V on a cluster": 2.55}], "agreement": {"margin": 0.03, "all methods but RPBE and ωB97M-V on a cluster": {"on_each_member's_sign": {"agree": 2, "disagree": 0}, "on_each_pair's_order": {"agree": 0, "disagree": 0, "too_close_to_tell": 1}}, "all methods": {"on_each_member's_sign": {"agree": 2, "disagree": 0}, "on_each_pair's_order": {"agree": 0, "disagree": 0, "too_close_to_tell": 1}}, "HSE06-D3(BJ) against r²SCAN+rVV10": {"on_each_member's_sign": {"agree": 2, "disagree": 0}, "on_each_pair's_order": {"agree": 0, "disagree": 0, "too_close_to_tell": 1}, "mean_difference": 0.14, "mean_absolute_difference_as_percent_of_the_mean_size": 6.6, "mean_absolute_difference_in_changes_between_members_as_percent_of_their_mean_size": null}, "rev-vdW-DF2 against r²SCAN+rVV10": {"on_each_member's_sign": {"agree": 2, "disagree": 0}, "on_each_pair's_order": {"agree": 0, "disagree": 0, "too_close_to_tell": 1}, "mean_difference": -0.265, "mean_absolute_difference_as_percent_of_the_mean_size": 12.5, "mean_absolute_difference_in_changes_between_members_as_percent_of_their_mean_size": null}, "RPBE against r²SCAN+rVV10": {"on_each_member's_sign": {"agree": 2, "disagree": 0}, "on_each_pair's_order": {"agree": 0, "disagree": 0, "too_close_to_tell": 1}, "mean_difference": -0.165, "mean_absolute_difference_as_percent_of_the_mean_size": 7.8, "mean_absolute_difference_in_changes_between_members_as_percent_of_their_mean_size": null}, "ωB97M-V on a cluster against r²SCAN+rVV10": {"on_each_member's_sign": {"agree": 2, "disagree": 0}, "on_each_pair's_order": {"agree": 0, "disagree": 0, "too_close_to_tell": 1}, "mean_difference": 0.555, "mean_absolute_difference_as_percent_of_the_mean_size": 26.1, "mean_absolute_difference_in_changes_between_members_as_percent_of_their_mean_size": null}}}, {"quantity": "the reaction energy, in eV", "methods_and_checks": ["Plane-wave PAW DFT on slabs in the DFT code, with no zero-point terms. A learned potential proposed the structures, r²SCAN+rVV10 converged them, and any other method is a single point on those. This sort of step missed our check against measurements. Against 6 measured barriers to the desorption of H₂ from Si, Ge and diamond, and of HCl and HBr from Ge, with zero-point terms added and the lowest of our mechanisms for each, r²SCAN+rVV10 was off by 0.33 eV on average (15% of their mean size), and too high in 4. On the same structures the error was 0.34 eV (15%) in HSE06-D3(BJ), 0.43 eV (19%) in rev-vdW-DF2, 0.49 eV (21%) in RPBE. Of 8 differences over 0.3 eV between those cases, r²SCAN+rVV10 had the right sign in 8, and was off by 0.63 eV (39%) on average. Most of the references rest on desorption peaks with an assumed prefactor, and are uncertain by about 15%. The largest misses, on diamond, are each for one mechanism. RPBE has no dispersion term, so can put a state that dispersion binds, as it does a large adsorbed molecule, far too high. The methods' agreement is therefore also counted without it. A value “on a cluster” is a hybrid's on the slab, corrected to the named method on a cluster that is cut from it, and so isn't independent of that hybrid's."], "members": [{"member": "at two top atoms that face each other across a trough (Ge–CH₃ and Ge–H)", "note": "Its own record lists a doubt.", "r²SCAN+rVV10": 1.25, "HSE06-D3(BJ)": 1.34, "rev-vdW-DF2": 1.04, "RPBE": 0.64}, {"member": "at two top atoms that face each other across a trough (Ge–CH₃ and Sn–H)", "r²SCAN+rVV10": 0.92, "HSE06-D3(BJ)": 1.03, "rev-vdW-DF2": 0.48, "RPBE": 0.1, "ωB97M-V on a cluster": 1.42}], "agreement": {"margin": 0.03, "all methods but RPBE and ωB97M-V on a cluster": {"on_each_member's_sign": {"agree": 2, "disagree": 0}, "on_each_pair's_order": {"agree": 1, "disagree": 0}}, "all methods": {"on_each_member's_sign": {"agree": 2, "disagree": 0}, "on_each_pair's_order": {"agree": 1, "disagree": 0}}, "HSE06-D3(BJ) against r²SCAN+rVV10": {"on_each_member's_sign": {"agree": 2, "disagree": 0}, "on_each_pair's_order": {"agree": 1, "disagree": 0}, "mean_difference": 0.1, "mean_absolute_difference_as_percent_of_the_mean_size": 9.2, "mean_absolute_difference_in_changes_between_members_as_percent_of_their_mean_size": 6.1}, "rev-vdW-DF2 against r²SCAN+rVV10": {"on_each_member's_sign": {"agree": 2, "disagree": 0}, "on_each_pair's_order": {"agree": 1, "disagree": 0}, "mean_difference": -0.325, "mean_absolute_difference_as_percent_of_the_mean_size": 30.0, "mean_absolute_difference_in_changes_between_members_as_percent_of_their_mean_size": 69.7}, "RPBE against r²SCAN+rVV10": {"on_each_member's_sign": {"agree": 2, "disagree": 0}, "on_each_pair's_order": {"agree": 1, "disagree": 0}, "mean_difference": -0.715, "mean_absolute_difference_as_percent_of_the_mean_size": 65.9, "mean_absolute_difference_in_changes_between_members_as_percent_of_their_mean_size": 63.6}}}]}